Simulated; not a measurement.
{"formula": "ScNbO4", "space_group": "Pnc2", "property": "point defect", "of": {"defect": "Tb on Sc's site"}, "method": {"name": "HSE06 supercell at one k-point, with the atoms held where r²SCAN left them after a search in PBEsol, and corrected for its size, with the 4f electrons of Tb held in the core, as many as Tb³⁺ has", "program": "VASP 6.6.1, with our DFT code for the band gap and the permittivities, and pydefect 0.10.1 for the correction", "known_error": "This sort of defect wasn't checked systematically, but donors' levels deeper than 0.1 eV were 0.3 eV from measured ones on average, and anion vacancies' 0.5 eV; any level at which the 4f shell of Tb gains or loses an electron is missing, and so is any charge that needs one."}, "notes": ["Charges from +2 to −2 were calculated, in a supercell of 96 atoms whose images lie 11.2 Å apart. There, at one mean-value k-point, away from Γ, VASP relaxed 17 defect structures with PBEsol, and then, with r²SCAN, the best at each charge that the defect held. A relaxation stops, often at its first step in the second functional, once it is predicted to gain under 4 meV more in the first or 8 meV in the second, and that gain is counted. One that runs out of steps may have up to 50 meV left. The size correction (after Kumagai and Oba) uses a static permittivity of 18 to 29 by axis.", "The 4f electrons of Tb are held in the core, so any band edge, level or trapping that they would bring is left out.", "An electron that might trap itself beside it wasn't sought. This Tb has no valence electron left to give once the defect's charge is 0, so at +2 the further holes are on the host's atoms. Only the nearest neighbours are listed, so longer bonds may be left out.", "In such a compound of Nb, HSE06's gap may be too wide as well as too narrow, and the levels' depths err with it.", "The remaining notes are on the crystal's structure and ground state.", "In a wide-gap oxide of Ti, V, Nb, Ta, Mo or W, the gap in r²SCAN is typically 0 to 15% below the measured edge of absorption, by our tests."], "caution": "Some of these results are doubtful; see the notes after them.", "structure": {"cell": {"a": 5.104, "b": 4.813, "c": 5.705}, "sites": [["Sc", "2a", 0, 0, 0], ["Nb", "2b", 0.5, 0, 0.3667], ["O", "4c", 0.189, 0.2115, 0.2853], ["O", "4c", 0.337, 0.7397, 0.5658]], "relaxed_in": "r²SCAN", "starting_structure": "a calculated one from the Alexandria database"}, "values": {"host_band_gap_eV": 4.92, "stable_charges": null, "transition_levels": [{"charges": "+2/+1", "above_valence_band_eV": null, "below_conduction_band_eV": null}, {"charges": "+1/0", "above_valence_band_eV": null, "below_conduction_band_eV": null}]}, "ground_state": {"method": "r²SCAN", "program": "our DFT code", "energy_above_hull_meV_per_atom": 14, "magnetic_order": "none"}, "notes_on_the_results": {"notes": ["VASP then ran HSE06 on three of the defect's structures and on the perfect cell, with the atoms held. Those are the states that were stable in r²SCAN or might become so, and the hybrid hasn't tested any other charge. The valence-band top is the perfect cell's highest level, moved by r²SCAN's step from its k-point to the true top, and the gap of 4.9 eV is HSE06's by our DFT code.", "The study in r²SCAN has these doubts. A hole traps itself beside it by 0.63 eV, and in the perfect crystal by 0.66 eV, so the defect hardly binds it, and the energy and levels at a charge of +1 aren't counted. Whether a charge more positive than 0 is stable isn't known, since that turns on an energy that this method can't give. The hybrid ran only on its structures, so a level beside a charge of +1 isn't settled here either.", "As the Fermi level rises through the gap, the defect's charge seems to go from +2 to +1, then 0. (+2/+1) isn't settled, and came out 0.52 eV above the valence-band top and 4.40 eV below the conduction-band bottom. (+1/0) isn't settled, and came out 0.56 eV above the valence-band top and 4.35 eV below the conduction-band bottom. No negative state was found to be stable in the gap.", "Counting from the valence-band top, the study from r²SCAN's energies, in the same gap, has (+2/+1) unsettled at 0.32 eV; (+1/0) at 0.63 eV. That study's energy at a charge of +1 isn't plain r²SCAN's, whose self-interaction tends to spread a carrier. The trapped hole's energy is taken from its orbital, as calculated in the same structure without that carrier. Not all of that study's levels are settled.", "At a charge of 0, it has 6 O at 2.17 to 2.31 Å, where Sc had 6 O at 2.09 to 2.15 Å. At a charge of +1, with one unpaired electron and 75% of the atoms' spin on one O, it has 6 O at 2.13 to 2.38 Å, where Sc had 6 O at 2.09 to 2.15 Å. At a charge of +2, it has 6 O at 2.10 to 2.45 Å, where Sc had 6 O at 2.09 to 2.15 Å, and lies 0.3 Å off the site, and one O atom has moved 1.1 Å off its site, and two O have formed a bond of 1.49 Å.", "At a charge of +2, HSE06 leaves a force of 1.1 eV/Å, net of any in the perfect cell, on an atom, so that state might gain up to some tenths of an eV by relaxing. With self-interaction taken out, the study in r²SCAN traps a hole 0.63 eV from the valence-band top, at a charge of +1. Methods can differ by half an eV or more on such a carrier, even on one structure.", "The remaining notes are on the crystal's structure and ground state.", "The crystal lies 14 meV per atom above another structure of this formula, one from the Materials Project in space group P2/c."]}, "run_times": {"this_property": ["Our DFT code, r²SCAN single point (12 atoms, 72 k-points): 8 s on 4 vCPUs (AMD EPYC).", "Our DFT code, HSE06 single point with band energies (12 atoms, 36 k-points, bands at 2 k-points): 35 s on 16 vCPUs (AMD EPYC).", "Our DFT code, r²SCAN single point with band energies (12 atoms, 128 k-points, bands at 4 k-points): 10 s on 4 vCPUs (AMD EPYC).", "Our DFT code, r²SCAN DFPT Γ-point phonons, permittivity and Born charges with their ground state (12 atoms, 72 k-points, further k-points of its own for the field's response): 21 s on 16 vCPUs (AMD EPYC).", "pydefect, finite-size charge corrections, 21 runs: 2 to 7 s each on 4 vCPUs (AMD EPYC), summing to 61 s.", "Its runs, timed or not, include those on the perfect crystal, and the semilocal search for the defect's structures."]}}